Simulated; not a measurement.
{"formula": "Hf3Al3C5", "space_group": "P6_3/mmc", "property": "orbital make-up of the electronic states", "method": {"name": "r²SCAN, with Löwdin's projections of the states", "program": "our DFT code", "known_error": "In our tests on 61 crystals, our DFT code and VASP agreed within 0.05 eV on a centre and 1 point on a share nine times in ten, but another choice of orbitals often changes a share by 10 to 60% of itself, and typically moves a centre by 0.1 eV, or by 0.3 for an early metal's d and 0.7 for a metal's p."}, "notes": ["Our DFT code projects the states on free atoms' orbitals, made orthogonal by Löwdin's method, and our own script averages over energy, so counts and shares are approximate.", "A shell's centre is the mean energy of the middle 80% of its filled states, over all its element's atoms, and its marks are the means around their 10% and 90% points. Its count includes its share of the bonds, so a formally empty shell has one too.", "Energies are from the Fermi level, and states are counted down to −17 eV. A shell may have gaps between its marks, so its centre is a mean and needn't be a level. Weight in a distant band can pull a mark far out, and the centre too.", "Densities of states are of both spins, and are converged to about 5%, except beside narrow peaks and in dips. Those at the Fermi level are averaged over about 0.1 eV, so beside a steep edge they take in its tail.", "The rest of the states lies in shells that aren't named, such as most elements' outer s, or in no orbital, as between the atoms. Most metals' empty p shells aren't projected on, so their neighbours' counts and shares take in part of that weight.", "These states are calculated without spin–orbit coupling, which would split Hf 5d."], "structure": {"cell": {"a": 3.318, "c": 27.395}, "sites": [["Hf", "2a", 0, 0, 0], ["Hf", "4f", "1/3", "2/3", 0.5944], ["Al", "2b", 0, 0, 0.25], ["Al", "4f", "1/3", "2/3", 0.1765], ["C", "2c", "1/3", "2/3", 0.25], ["C", "4e", 0, 0, 0.1509], ["C", "4f", "1/3", "2/3", 0.0497]], "relaxed_in": "r²SCAN", "starting_structure": "a calculated one from the Materials Project"}, "values": {"filled_shells": {"Hf 5d": {"electrons_per_atom": 2.8, "centre_eV": null, "lower_mark_eV": null, "upper_mark_eV": -1.7}, "Al 3p": {"electrons_per_atom": 1.5, "centre_eV": null, "lower_mark_eV": null, "upper_mark_eV": -3.1}, "C 2p": {"electrons_per_atom": 3.6, "centre_eV": -3.88, "lower_mark_eV": -6.7, "upper_mark_eV": -2.0}}, "states_at_the_fermi_level_per_eV_per_atom": 0.075, "mean_states_per_eV_per_atom_in_ranges_from_the_fermi_level": {"−1.5 to 0 eV": 0.084, "−0.3 to 0 eV": 0.073, "0 to 0.3 eV": 0.081, "0 to 1.5 eV": 0.15}, "shares_at_the_fermi_level_percent": {"Hf 5d": 66, "C 2p": 26, "Al 3p": 2, "the rest": 5}, "states_at_the_fermi_level_per_eV_per_atom_of_its_element": {"Hf 5d": 0.18, "Al 3p": 0.006, "C 2p": 0.043}}, "ground_state": {"method": "r²SCAN", "program": "our DFT code", "energy_above_hull_meV_per_atom": 0, "magnetic_order": "none"}, "notes_on_the_results": {"notes": ["Part of Hf 5d lies far down, among the s bands, which pull its lower mark down to −10.7 eV, and can pull its centre too, which comes out at −4.37 eV, so neither is given as a value.", "Part of Al 3p lies far down, among the s bands, which pull its lower mark down to −13.4 eV, and can pull its centre too, which comes out at −7.62 eV, so neither is given as a value.", "Within 1.5 eV of the Fermi level the density of states, per eV and atom and averaged over about 0.1 eV, is highest (0.24) at +1.35 eV. Within 1.5 eV of the Fermi level it is lowest (0.065) at −0.55 eV."]}, "run_times": {"this_property": ["Our DFT code, r²SCAN single point with density of states (22 atoms, 432 k-points, 1,587-point k-mesh for the density of states): 56 s on 16 vCPUs (Intel Xeon)."]}}